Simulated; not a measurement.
{"formula": "MgZnO2", "space_group": "Pmc2_1", "property": "a dopant's or impurity's charge states, levels and formation energy", "of": {"defect": "Cd on Mg's site"}, "series": ["Guests on Mg's site in MgZnO2 (Pmc2_1)", "Cd on Mg's site in different crystals"], "results": {"r²SCAN": {"method": {"name": "r²SCAN supercell at one k-point, searched from several starting structures in PBEsol, corrected for its size, and set against HSE06's band edges, with the energies of the states that are stable or nearly so from a larger supercell of 160 atoms", "program": "VASP 6.6.1 for the supercells and the alignment of the band edges, and our DFT code for the host's permittivities, gap in HSE06 and competing phases, with our own scripts for the search, the relaxations and the size correction", "known_error": "As it's run here, against 16 measured levels of s and p elements on a site (12 in Si or Ge), this method was 0.09 eV off on average, or 7% of the gap (34% at worst), where guessing mid-gap is 31% off. That passed our mark. It gave no value for 2 more. The tests of the method as it's run here weren't blind: the calculation, and our rules for which values count, were refined after results on those cases had been seen, though nothing was fitted to them. Localised holes have come out as much as 0.8 eV too deep, which for Zn in Ga₂O₃ was 108% of the measured depth. Formation energies were checked only for 8 interstitial 3d metals in Si, and were 0.43 eV (16%) from measured ones on average, and mostly too low.", "formation_energies": "They are VASP's, all lowered by 0.17 eV, which is our DFT code's difference from it on single points at a charge of 0, each with its own elements. That is because VASP's PAW files here are lighter."}, "values": {"host_band_gap_in_HSE06_eV": 3.87, "stable_charges": [1, 0], "transition_levels": [{"charges": "+1/0", "rests_on": "the carrier's orbital in the distorted cell without it, which avoids self-interaction", "above_valence_band_eV": 0.29, "below_conduction_band_eV": 3.58}], "formation_energy_with_fermi_level_at_valence_band_top_eV": {"+1": -0.14, "0": 0.14}, "formation_energy_with_fermi_level_in_mid_gap_eV": 0.14, "growth_for_these_energies": {"favours_the_defect": "most", "chemical_potentials_from_elements_at_0_K_eV": {"Cd": -1.42, "Mg": -4.85}, "in_equilibrium_with": ["the phases into which the crystal would decompose, in its place", "solid CdO from the Materials Project", "solid MgO from the Materials Project"]}, "unpaired_electrons": {"+1": 1, "0": 0}}, "bader_charges": {"method": "Bader's partition of r²SCAN's density in our DFT code, on VASP's structures and spins, in units of e. They are usually much smaller than formal charges.", "by_the_cell's_charge": {"0": {"guest": 1.19, "atom_that_it_replaces": 1.74, "nearest_neighbours": [{"element": "O", "count": 4, "mean_charge": -1.38, "in_the_perfect_crystal": -1.5}]}}}, "second_code": {"method": "Our DFT code repeated the stable states in r²SCAN as single points on VASP's structures and spins, with its own PAW files and its own energies of the elements. It then searched each for a lower electronic state, with the spin free and the atoms held. The structures, the band edges, any change in a larger supercell and any hydrogen-like estimate are taken from the first calculation, so those aren't checked. For a localised carrier only the closed shell at its structure was repeated, since its energy is taken from that.", "levels_above_valence_band": {"(+1/0)": {"VASP_eV": 0.29, "dft_eV": 0.31, "difference_as_percent_of_the_gap": 0.5}}, "formation_energy_from_the_elements_in_mid_gap": {"VASP_eV": 3.74, "dft_eV": 3.58, "difference_as_percent": -4.5}, "search_by_charge": {"0": "It found no state more than 0.05 eV lower."}}}, "HSE06": {"method": {"name": "HSE06 supercell at one k-point, with the atoms relaxed from where r²SCAN left them after a search in PBEsol, and also from where the other hybrid did, and corrected for its size, with r²SCAN's changes of energy in a larger supercell of 160 atoms", "program": "Our DFT code, after the semilocal runs in VASP 6.6.1, with our own scripts for the search, the relaxations and the size correction", "known_error": "As it's run here, against 18 measured levels of s and p elements on a site (13 in Si or Ge), this method was 0.08 eV off on average, or 9% of the gap (36% at worst), and mostly too high, where guessing mid-gap is 32% off. That passed our mark. The tests of the method as it's run here weren't blind: the calculation, and our rules for which values count, were refined after results on those cases had been seen, though nothing was fitted to them. It usually binds a localised hole less deeply than the study in r²SCAN does."}, "values": {"host_band_gap_eV": 3.87, "stable_charges": [0], "transition_levels": []}}, "DD-RSH-CAM": {"method": {"name": "DD-RSH-CAM supercell at one k-point, with the atoms relaxed from where r²SCAN left them after a search in PBEsol, and corrected for its size, with r²SCAN's changes of energy in a larger supercell of 160 atoms", "program": "Our DFT code, after the semilocal runs in VASP 6.6.1, with our own scripts for the search, the relaxations and the size correction", "known_error": "As it's run here, against 16 measured levels of s and p elements on a site (13 in Si or Ge), this method was 0.10 eV off on average, or 10% of the gap (42% at worst), and mostly too high, where guessing mid-gap is 31% off. That passed our mark. It gave no value for 2 more. The tests of the method as it's run here weren't blind: the calculation, and our rules for which values count, were refined after results on those cases had been seen, though nothing was fitted to them. Localised holes have come out over 1 eV too deep, which for Li in MgO is over 150% of the measured depth."}, "values": {"host_band_gap_eV": 5.73, "stable_charges": [1, 0], "further_charges_may_be_stable": true, "transition_levels": [{"charges": "+1/0", "above_valence_band_eV": 1.23, "below_conduction_band_eV": 4.5}], "capture_of_a_carrier": {"charge_before": 1, "captures": "electron", "zero_phonon_line_eV": 4.5, "relaxation_energy_eV": 1.26, "mean_phonon_energy_meV": 45, "huang_rhys_factor": 28.0, "classical_barrier_to_nonradiative_capture_eV": 2.07, "emission_peak_if_radiative_eV": 3.23, "emission_width_at_300_K_eV": 0.67}}}}, "formation_energy_from_the_elements_in_mid_gap": {"about": "The guest comes from its element at 0 K, and any atom that it replaces returns to its own, so no compound limits their chemical potentials. The Fermi level is in the middle of HSE06's gap, and each method has its own lowest charge there. The elements have r²SCAN's structures and magnetic orders in each method, but for weak moments and moves worth under 0.05 eV, and any change that r²SCAN found in a larger supercell is added in each. Unless it's noted otherwise, the r²SCAN and rev-vdW-DF2 values are VASP's, shifted by our DFT code's difference from it on single points in r²SCAN. The HSE06 value comes from the same code and supercells as its levels, with no dispersion forces. The rev-vdW-DF2 value comes from single points in VASP on r²SCAN's structures and spins, at each charge within 0.5 eV of the lowest in r²SCAN. HSE06's and rev-vdW-DF2's formation energies haven't been checked against measurements.", "r²SCAN": {"program": "VASP, shifted towards our DFT code", "charge": 0, "energy_eV": 3.58}, "HSE06": {"program": "our DFT code", "charge": 0, "energy_eV": 3.64, "by_charge_with_fermi_level_at_valence_band_top_eV": {"0": 3.64}}, "rev-vdW-DF2": {"program": "VASP, shifted towards our DFT code", "charge": 0, "energy_eV": 3.71}, "agreement": {"on_the_sign": "they agree", "spread_eV": 0.13, "spread_as_percent_of_the_mean_size": 4}}, "explaining_quantities": {"about": "These are for the first supercell, and the charges that came out stable, except those whose energy is only an estimate. Each functional relaxes from the last one's structure, and stops once it's predicted to gain under 8 meV more (16 in r²SCAN, after its first step), so distances may be a few hundredths of an Å off its own minimum, or still the last one's. One k-point can split bonds that should be equal, by as much as 6% for a soft centre in a narrow gap, and so a splitting of that size doesn't show a real distortion. A guest's move off its site may be false too. Orbitals are Kohn–Sham ones at the supercell's one k-point, which misses the band edges, and count from that functional's own valence-band top with no correction for the cell's charge, so they aren't transition levels. The nearest atoms needn't all be bonded.", "host_band_edges_on_r²SCAN's_structure_with_the_mean_potentials_aligned": {"r²SCAN": {"valence_band_top_eV": 0.0, "conduction_band_bottom_eV": 2.66}, "HSE06": {"valence_band_top_eV": -0.92, "conduction_band_bottom_eV": 2.95}}, "host_static_permittivity_in_r²SCAN_principal_values": [6.9, 7.7], "r²SCAN": {"moments_and_shares": "within VASP's atomic spheres", "nearest_atoms_of_the_replaced_atom_Å": {"O": [1.96, 1.96, 1.97, 1.97]}, "by_charge": {"+1": {"nearest_atoms_Å": {"O": [2.14, 2.14, 2.17, 2.27]}, "guest_off_its_site_Å": 0.09, "largest_move_of_a_host_atom_Å": 0.24, "percent_of_the_trapped_carrier_on_the_guest": 2}, "0": {"nearest_atoms_Å": {"O": [2.17, 2.17, 2.18, 2.2]}, "guest_off_its_site_Å": 0.01, "largest_move_of_a_host_atom_Å": 0.24, "the_cell's_moment_μB": 0, "highest_filled_orbital": {"eV": 0.0, "percent_on_the_guest": 1}, "lowest_empty_orbital": {"eV": 3.35, "percent_on_the_guest": 6}}}}, "HSE06": {"moments_and_shares": "Hirshfeld's and Voronoi's, in our DFT code", "nearest_atoms_of_the_replaced_atom_Å": {"O": [1.96, 1.96, 1.97, 1.98]}, "by_charge": {"0": {"nearest_atoms_Å": {"O": [2.15, 2.15, 2.16, 2.18]}, "guest_off_its_site_Å": 0.01, "largest_move_of_a_host_atom_Å": 0.21, "the_cell's_moment_μB": 0, "highest_filled_orbital": {"eV": 0.01, "percent_on_the_guest": 2}, "lowest_empty_orbital": {"eV": 4.6, "percent_on_the_guest": 5}}}}, "DD-RSH-CAM": {"moments_and_shares": "Hirshfeld's and Voronoi's, in our DFT code", "nearest_atoms_of_the_replaced_atom_Å": {"O": [1.96, 1.96, 1.96, 1.97]}, "by_charge": {"+2": {"is_settled": false, "nearest_atoms_Å": {"O": [2.04, 2.07, 2.2, 2.23]}, "guest_off_its_site_Å": 0.5, "largest_move_of_a_host_atom_Å": 1.0, "the_cell's_moment_μB": 0, "highest_filled_orbital": {"eV": -0.11, "percent_on_the_guest": 2}, "lowest_empty_orbital": {"eV": 6.0, "percent_on_the_guest": 6}}, "+1": {"nearest_atoms_Å": {"O": [2.09, 2.09, 2.12, 2.46]}, "guest_off_its_site_Å": 0.21, "largest_move_of_a_host_atom_Å": 0.29, "the_cell's_moment_μB": 1, "moment_on_the_guest_μB": 0.03, "highest_filled_orbital": {"eV": -0.07, "percent_on_the_guest": 1}, "lowest_empty_orbital": {"eV": 3.6, "percent_on_the_guest": 10}}, "0": {"nearest_atoms_Å": {"O": [2.15, 2.15, 2.15, 2.18]}, "guest_off_its_site_Å": 0.0, "largest_move_of_a_host_atom_Å": 0.21, "the_cell's_moment_μB": 0, "highest_filled_orbital": {"eV": -0.02, "percent_on_the_guest": 2}, "lowest_empty_orbital": {"eV": 6.49, "percent_on_the_guest": 5}}}}}, "structure": {"host": {"relaxed_in": "r²SCAN", "relaxed_by": "our DFT code", "cell": {"a": 3.265, "b": 5.614, "c": 5.153}, "sites": [["Mg", "2a", 0, 0.1706, 0], ["Zn", "2b", 0.5, 0.333, 0.5002], ["O", "2a", 0, 0.1638, 0.6163], ["O", "2b", 0.5, 0.3324, 0.1146]], "starting_structure": "an ordered model of a disordered alloy, made by putting other elements into a structure from the Materials Project or the Crystallography Open Database and relaxing it with the learned potential PET-OMat"}, "defect_in_r²SCAN": {"supercell_vectors_Å": [[-6.529, 5.614, 5.153], [-6.529, 5.614, -5.153], [-6.529, -5.614, 5.153]], "the_16_nearest_atoms_from_the_guest_by_charge_Å": {"+1": [["O", -1.78, 0.93, 0.73], ["O", 1.81, 0.89, 0.73], ["O", 0.03, -0.12, -2.17], ["O", 0.0, -2.16, 0.72], ["Zn", -1.65, 0.87, -2.59], ["O", 0.04, -0.1, 3.21], ["Zn", -1.63, 2.77, 0.05], ["Zn", 1.7, 0.87, -2.59], ["Zn", 1.68, 2.75, 0.05], ["Zn", -1.63, 0.86, 2.71], ["Mg", -3.29, -0.05, 0.04], ["Zn", 1.7, 0.85, 2.7], ["Mg", 0.03, -2.02, -2.62], ["Mg", 3.34, -0.08, 0.03], ["Zn", -1.66, -2.91, 0.03], ["Mg", 0.03, -2.01, 2.75]], "0": [["O", -1.8, 1.02, 0.67], ["O", 1.8, 1.02, 0.67], ["O", 0.0, -2.07, 0.69], ["O", 0.0, -0.03, -2.2], ["O", 0.0, -0.04, 3.18], ["Zn", 1.67, 0.94, -2.61], ["Zn", -1.67, 0.94, -2.61], ["Zn", 1.65, 0.93, 2.64], ["Zn", -1.65, 0.93, 2.64], ["Mg", 0.0, -1.94, -2.63], ["Mg", 0.0, -1.94, 2.64], ["Zn", 1.66, 2.85, 0.01], ["Zn", -1.66, 2.85, 0.01], ["Mg", -3.3, 0.0, 0.01], ["Mg", 3.3, 0.0, 0.01], ["Zn", 1.66, -2.86, 0.0]]}}}, "notes": {"on all the methods": ["Charges from +2 to −2 were calculated, in a supercell of 64 atoms whose images lie 10.0 Å apart. There, at one mean-value k-point, away from Γ, VASP relaxed 29 defect structures with PBEsol, and then, with r²SCAN, the best at each charge that the defect held. A relaxation stops, often at its first step in the second functional, once it is predicted to gain under 4 meV more in the first or 8 meV in the second (16 after its first step), and that gain is counted. One that runs out of steps may have up to 50 meV left. The size correction (after Kumagai and Oba) uses a static permittivity of 6.5 to 7.7 by axis. Of the structures in PBEsol, 4 began from random distortions, at a charge of 0. Where PBEsol left other forms near the best there, the lowest few were relaxed in r²SCAN too. That stage found no clearly lower state that is counted.", "An electron that might trap itself beside it wasn't sought.", "Only the nearest neighbours are listed, so longer bonds may be left out.", "Every value leaves out spin–orbit coupling, which in r²SCAN hardly changes the host's gap.", "The host was relaxed with its symmetry kept. On a coarser k-mesh that both codes took, VASP's gap with the supercell's PAW files differs from our DFT code's in HSE06 by −0.040 eV (−1.0%), and in DD-RSH-CAM by −0.059 eV (−1.0%). The conduction-band bottom is set by our DFT code's gap, so depths below it from VASP's cells would change by as much against VASP's own.", "DD-RSH-CAM's share of exact exchange comes from the electronic permittivity in r²SCAN, and wasn't made self-consistent. Fitted to the screening in the random-phase approximation on r²SCAN's bands, its inverse range is 1.39 Å⁻¹.", "The search can still miss a lower structure. In 91 settled defects of a random sample, twelve further random starting structures at each charge that they held lowered the least energy at some Fermi level by over 0.1 eV in 11, in r²SCAN's first supercell. The median of those falls was 0.4 eV (17% of the gap), and the largest 1.9 eV. Counting unstable charges too, 27 of 424 states fell by over 0.1 eV. This record's values include no such further random structures.", "To scale any error here, 0.1 eV is 2.6% of this crystal's gap in HSE06. The tests and other runs of ours that the methods' notes cite mostly used earlier builds of the programs."], "on r²SCAN": ["Aligned by the mean electrostatic potential, HSE06's valence-band top lies 0.92 eV below r²SCAN's, and its conduction-band bottom 0.29 eV above r²SCAN's, whose gap is 2.66 eV with the supercell's settings. Unless it is said below, a deep level stays put while those edges move, so its depth changes by that edge's shift.", "With r²SCAN, VASP also relaxed the states that are stable or nearly so in a larger supercell, of 160 atoms whose images lie 13.1 Å apart, and corrected them likewise. That changed their energies by −0.03 eV at +1 with the hole trapped and −0.01 eV at 0. The results include those changes, while the structures are the first cell's. Any other charge takes the change of the nearest one that was repeated without a trapped carrier. Counting from the valence-band top, the first cell alone gave (+1/0) at 0.27 eV.", "At the level (+1/0) the hole is localised on and around one O (one with 1 Cd, 1 Mg and 2 Zn neighbours), though it is at the point of spreading. Its energy is taken from the orbital that it empties, in the distorted cell with that orbital filled, since r²SCAN would spread it out, and moves with the valence-band top from r²SCAN to HSE06.", "At a charge of 0, it has 4 O at 2.17 to 2.20 Å, where Mg had 4 O at 1.97 Å. At a charge of +1 the defect has the localised hole. 26% of its orbital is on one O, with 16% on one Zn and 10% on another O nearby. The first O's bond to Mg, of 1.96 Å, lengthens by 0.07 Å, its 2 bonds to Zn, of 1.96 Å, change by between −0.01 and +0.03 Å, and its bond to Cd, of 2.18 Å, lengthens by 0.09 Å.", "These energies put the crystal 51 meV per atom above its competing phases of other formulas, so it is taken as level with them, which narrows the chemical potentials' range or fixes them.", "The following capture's numbers are only for information, and aren't settled, since the carrier is loosely trapped, and in an earlier test in GaN such a one's emission came out 0.8 eV too low, or 23% of its gap. At a charge of +1 the defect can capture an electron from the conduction-band bottom, which frees 3.58 eV. The atoms then move, by 1.4 amu^½ Å in mass-weighted distance, and give 0.39 eV to phonons, so the emission peaks at 3.18 eV. That relaxation includes its change of −0.16 eV from the first supercell to the larger one in r²SCAN. Of the first supercell's 0.55 eV, 0.26 eV is the correction for the cell's size, mostly for the ions' polarisation beyond it. The motion and its forces are only those within the cell. By the forces that set off that motion, the phonons' mean energy is 62 meV, and so the Huang–Rhys factor is 6.4. That makes the band 0.37 eV wide at half its height in the cold, and 0.40 eV at 300 K. The two states' parabolas cross 6.5 eV up, which is the classical barrier to capture without light. Any error in HSE06's gap passes into these energies.", "With the Fermi level at the valence-band top, the formation energy is 1.39 eV at a charge of +2. By these runs that charge is never stable, and in a larger cell the defect may not keep it.", "O₂ is taken as no richer than at 1000 K and 1 bar, and all else is at 0 K. With the Fermi level less than 0.14 eV above the valence-band top its energy is below zero, so it would form until it had pushed the Fermi level back. No growth is in equilibrium with so unstable a crystal. ", "At a charge of +1 the hole is no deeper than so loose a carrier can come out too deep, so it may not be localised at all. In GaN, two holes that spread as far over their neighbours as this one still came out about 0.2 eV too deep, or 6% of its gap, in the larger supercell. HSE06 often makes so wide a gap too narrow, by a few tenths of an eV or, in the widest, by over 2 eV, so levels may lie further from one edge or both than is given, and one just inside the true gap may be missed. The edges' error also passes into the formation energies of charged states, and of those with a shallow or localised carrier.", "The chemical potentials rest on energies at 0 K in r²SCAN, by our DFT code, of the elements, the host and any competing phases, each relaxed within its symmetry and searched for lower magnetic states in small cells. Those phases were picked from lists of known and predicted crystals by earlier calculations and learned potentials' estimates, so one may have been missed. Unmeasured cells that seem to be only the host with a little of the guest weren't counted.", "The formation energy depends only on the difference between the two chemical potentials, and other pairs may give the same."], "on HSE06": ["Our DFT code then relaxed the perfect cell and four of the defect's structures in HSE06, on the same lattice. The perfect cell's atoms moved by up to 0.01 Å, which gained 0.01 eV, and the defect's structures were given the same moves beforehand. The valence-band top and the gap of 3.87 eV are HSE06's by our DFT code for the crystal's own cell, whose atoms were relaxed likewise, but on a k-mesh and with its symmetry kept. That hardly changed the gap.", "At each structure's end our DFT code searched for a lower electronic state, with the net spin free. The atoms were held in that search, so it can miss a state that is lower only once they have moved. For the states that count it found none more than 0.03 eV lower.", "At a charge of +1 the defect was also relaxed from the structure and spin that it has in DD-RSH-CAM, which gave the state that counts, whose gain on relaxing is from there.", "With r²SCAN, VASP also relaxed the states that are stable or nearly so in a larger supercell, of 160 atoms whose images lie 13.1 Å apart, and corrected them likewise. That changed their energies by −0.03 eV at +1 and −0.01 eV at 0. HSE06 wasn't run in that cell, and its energies at those charges are given the same changes. Any other charge takes the change of the nearest one that was repeated without a trapped carrier. Where its own hole is spread and not trapped, that state takes the change of the one without it.", "The defect is neutral at every Fermi level, with no level found in the gap. No positive state was found to be stable in the gap (though the crossing (+1/0) lies only 0.13 eV inside the valence band). No negative state was found to be stable in the gap.", "Counting from the valence-band top, the study from r²SCAN's energies, in the same gap, has (+1/0) at 0.29 eV. That study's energy at a charge of +1 isn't plain r²SCAN's, whose self-interaction tends to spread a carrier. The trapped hole's energy is taken from its orbital, as calculated in the same structure without that carrier.", "At a charge of 0, it has 4 O at 2.15 to 2.18 Å, where Mg had 4 O at 1.97 Å.", "The defect's own relaxation in HSE06 gained 0.05 eV at +2, 0.09 eV at +1 and 0.03 eV at 0.", "These further numbers aren't settled. Another state at a charge of +1 isn't counted, since some of the charge is in a band. If it is counted, then by HSE06's own states, at +2, +1 and 0, (+1/0) lies 0.01 eV above the valence-band top. The energy of so spread a hole depends on the cell. At its one k-point, the perfect crystal's highest filled level lies 0.02 eV below the valence-band top, and the hole gains up to 0.17 eV by exchange with itself.", "HSE06 often makes so wide a gap too narrow, by a few tenths of an eV or, in the widest, by over 2 eV, so levels may lie further from one edge or both than is given, and one just inside the true gap may be missed."], "on DD-RSH-CAM": ["Our DFT code then relaxed the perfect cell and three of the defect's structures in DD-RSH-CAM, on the same lattice. The perfect cell's atoms moved by up to 0.01 Å, which gained 0.01 eV, and the defect's structures were given the same moves beforehand. The valence-band top and the gap of 5.73 eV are DD-RSH-CAM's by our DFT code for the crystal's own cell, whose atoms were relaxed likewise, but on a k-mesh and with its symmetry kept. That widened the gap by 0.01 eV. DD-RSH-CAM's share of exact exchange falls from 100% at short range to 30% at long range, which is the inverse of the crystal's electronic permittivity, and is half way between at 0.3 Å.", "At a charge of +2, some of the holes are in a bond between the host's own O atoms. In DD-RSH-CAM the lowest such bond that we found in the perfect crystal, calculated likewise, has its own level (+2/0) 0.93 eV above the valence-band top. The defect's state in DD-RSH-CAM lies 0.18 eV higher than it would with such holes in such bonds far away (by that bond's energy in the first supercell), so they are taken as the host's, and that method counts no charge from +2 up. Whether a charge more positive than +1 is stable isn't known.", "At each structure's end our DFT code searched for a lower electronic state, with the net spin free. The atoms were held in that search, so it can miss a state that is lower only once they have moved. For the states that count it found none more than 0.03 eV lower.", "With r²SCAN, VASP also relaxed the states that are stable or nearly so in a larger supercell, of 160 atoms whose images lie 13.1 Å apart, and corrected them likewise. That changed their energies by −0.03 eV at +1 and −0.01 eV at 0. DD-RSH-CAM wasn't run in that cell, and its energies at those charges are given the same changes. Any other charge takes the change of the nearest one that was repeated without a trapped carrier. Where its own hole is spread and not trapped, that state takes the change of the one without it.", "As the Fermi level rises through the gap, the defect's charge seems to go from +2 to +1, then 0. (+2/+1) isn't settled, and came out 0.33 eV above the valence-band top and 5.40 eV below the conduction-band bottom. (+1/0) lies 1.23 eV above the valence-band top and 4.50 eV below the conduction-band bottom. No negative state was found to be stable in the gap.", "Counting from the valence-band top, the study from r²SCAN's energies, in HSE06's gap of 3.9 eV, has (+1/0) at 0.29 eV. That puts (+1/0) 3.58 eV below HSE06's conduction-band bottom. That study's energy at a charge of +1 isn't plain r²SCAN's, whose self-interaction tends to spread a carrier. The trapped hole's energy is taken from its orbital, as calculated in the same structure without that carrier.", "At a charge of 0, it has 4 O at 2.15 to 2.18 Å, where Mg had 4 O at 1.97 Å. At a charge of +1, with one unpaired electron and 83% of the atoms' spin on one O, it has 4 O at 2.09 to 2.46 Å, where Mg had 4 O at 1.97 Å. At a charge of +2, it has 4 O at 2.04 to 2.23 Å, where Mg had 4 O at 1.97 Å, and lies 0.5 Å off the site, and 2 O atoms have moved 1.0 Å off their sites, and two O have formed a bond of 1.47 Å.", "The defect's own relaxation in DD-RSH-CAM gained 0.13 eV at +2, 0.35 eV at +1 and 0.03 eV at 0.", "At a charge of +1 the defect can capture an electron from the conduction-band bottom, which frees 4.50 eV. The atoms then move, by 3.0 amu^½ Å in mass-weighted distance, and give 1.26 eV to phonons, so the emission peaks at 3.23 eV. Of that relaxation, 0.30 eV is the correction for the cell's size, mostly for the ions' polarisation beyond it. The motion and its forces are only those within the cell. By the forces that set off that motion, the phonons' mean energy is 45 meV, and so the Huang–Rhys factor is 28. That makes the band 0.56 eV wide at half its height in the cold, and 0.67 eV at 300 K. The two states' parabolas cross 2.1 eV up, which is the classical barrier to capture without light. Any error in DD-RSH-CAM's gap passes into these energies. Stiff modes rule the phonons' mean energy, so the Huang–Rhys factor is a lower bound. This hybrid's light, as it's calculated here, wasn't checked against measurement.", "In our tests on oxides of Zn, Cd or main-group metals, DD-RSH-CAM's gap was usually wider than the measured one, in nine of them by 0.7 eV on average. So this gap may be too wide, and levels may lie nearer one edge or both than is given.", "The search can miss holes that are trapped on separate anions, and the hybrid was given a further start for them only where its notes say so, on one choice of atoms. So a state with several holes may lie lower than any here, by some tenths of an eV or more, which would move or add levels on the valence band's side.", "This Cd has no valence electron left to give once the defect's charge is 0, so at +2 the further holes are on the host's atoms."]}, "run_times": ["HSE06 single point, with a search for lower states, in our DFT code (64 atoms): 159 s on 8 vCPUs (AMD EPYC).", "HSE06 relaxation, with a search for lower states, in our DFT code, 5 runs (64 atoms): 133 to 4,104 s each on 8 vCPUs (AMD EPYC, Intel Xeon).", "HSE06 band edges of the host in our DFT code (8 atoms): 12 s on 16 vCPUs (AMD EPYC).", "HSE06 relaxation of the host's own cell in our DFT code (8 atoms): 16 s on 8 vCPUs (AMD EPYC).", "HSE06 band edges of the host in our DFT code (8 atoms): 24 s on 8 vCPUs (AMD EPYC).", "DD-RSH-CAM single point, with a search for lower states, in our DFT code, 2 runs (64 atoms): 146 to 240 s each on 8 vCPUs (AMD EPYC).", "DD-RSH-CAM relaxation, with a search for lower states, in our DFT code, 4 runs (64 atoms): 191 to 1,875 s each on 8 vCPUs (AMD EPYC, Intel Xeon).", "DD-RSH-CAM band edges of the host in our DFT code (8 atoms): 14 s on 16 vCPUs (AMD EPYC).", "DD-RSH-CAM relaxation of the host's own cell in our DFT code (8 atoms): 81 s on 8 vCPUs (Intel Xeon).", "DD-RSH-CAM band edges of the host in our DFT code (8 atoms): 54 s on 8 vCPUs (Intel Xeon).", "HSE06 single point of a reference in our DFT code, 2 runs (2 atoms): 24 to 36 s each on 8 vCPUs (AMD EPYC).", "r²SCAN single point, with a search for lower states, in our DFT code, 3 runs (64 atoms): 29 to 48 s each on 8 vCPUs (AMD EPYC, Intel Xeon).", "r²SCAN single point of a reference in our DFT code, 2 runs (2 atoms): 3 to 4 s each on 8 vCPUs (AMD EPYC)."]}